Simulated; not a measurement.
{"formula": "C11H12F3NO2", "space_group": "P2_1", "property": "electric field gradients and quadrupole couplings", "method": {"name": "r²SCAN+rVV10", "program": "dft", "known_error": "In our tests on 74 crystals, 83 quadrupole couplings of various elements lay typically 10% from the measured ones, and within 25% four times in five, though small ones can be far off."}, "notes": ["The gradients are for atoms at rest. Vzz is the tensor's principal value of largest size. A coupling is the size of eQVzz/h, for the isotope's tabulated quadrupole moment Q (Stone, IAEA, INDC(NDS)-0833, 2021). A site's number counts its element's sites in the structure's order.", "Our tests had no ²H, and no ¹⁴N in a molecule. Where water or a CH₃, NH₃ or NH₄ group turns, a measured coupling is an average, and can be far smaller.", "The remaining notes are on the crystal's structure and ground state.", "In a crystal of molecules, the gap in r²SCAN+rVV10 was typically 35 to 45% narrower than by G₀W₀ in our tests."], "caution": "Some of these results are doubtful; see the notes after them.", "structure": {"cell": {"a": 8.614, "b": 4.931, "c": 13.725, "beta": 107.16}, "sites": [["C", "2a", 0.1169, 0, 0.2681], ["C", "2a", 0.1359, 0.1138, 0.4476], ["C", "2a", 0.1757, 0.537, 0.8], ["C", "2a", 0.1833, 0.8297, 0.0263], ["C", "2a", 0.1852, 0.9456, 0.3805], ["C", "2a", 0.195, 0.0742, 0.5521], ["C", "2a", 0.2138, 0.8889, 0.2013], ["C", "2a", 0.2938, 0.7351, 0.4194], ["C", "2a", 0.305, 0.8658, 0.5906], ["C", "2a", 0.3425, 0.4262, 0.8413], ["C", "2a", 0.3541, 0.6968, 0.5242], ["H", "2a", 0.0522, 0.279, 0.4175], ["H", "2a", 0.0987, 0.2176, 0.2546], ["H", "2a", 0.115, 0.9139, 0.9529], ["H", "2a", 0.156, 0.2068, 0.6033], ["H", "2a", 0.1576, 0.7538, 0.7979], ["H", "2a", 0.1521, 0.6148, 0.0291], ["H", "2a", 0.2158, 0.6663, 0.2039], ["H", "2a", 0.3135, 0.8493, 0.0356], ["H", "2a", 0.3393, 0.9628, 0.2299], ["H", "2a", 0.3334, 0.6006, 0.3689], ["H", "2a", 0.3526, 0.8365, 0.6723], ["H", "2a", 0.4391, 0.5333, 0.5535], ["O", "2a", 0.0577, 0.1207, 0.7685], ["O", "2a", 0.1373, 0.9801, 0.1016], ["N", "2a", 0.051, 0.3764, 0.7696], ["F", "2a", 0.3632, 0.2821, 0.9274], ["F", "2a", 0.3879, 0.264, 0.7753], ["F", "2a", 0.4484, 0.6347, 0.8634]], "relaxed_in": "r²SCAN+rVV10", "starting_structure": "a measured one from the Crystallography Open Database"}, "values": {"sites": {"C1": {"Vzz_1e21_V_per_m2": 3.77, "asymmetry": 0.23}, "C2": {"Vzz_1e21_V_per_m2": 3.03, "asymmetry": 0.13}, "C3": {"Vzz_1e21_V_per_m2": -1.5, "asymmetry": 0.95}, "C4": {"Vzz_1e21_V_per_m2": 4.19, "asymmetry": 0.05}, "C5": {"Vzz_1e21_V_per_m2": 2.12, "asymmetry": 0.87}, "C6": {"Vzz_1e21_V_per_m2": 3.1, "asymmetry": 0.08}, "C7": {"Vzz_1e21_V_per_m2": 3.17, "asymmetry": 0.38}, "C8": {"Vzz_1e21_V_per_m2": 2.81, "asymmetry": 0.18}, "C9": {"Vzz_1e21_V_per_m2": 3.05, "asymmetry": 0.15}, "C10": {"Vzz_1e21_V_per_m2": -3.73, "asymmetry": 0.08}, "C11": {"Vzz_1e21_V_per_m2": 3.1, "asymmetry": 0.07}, "H1": {"Vzz_1e21_V_per_m2": 2.82, "asymmetry": 0.07, "isotope": "2H", "quadrupole_coupling_size_MHz": 0.195, "highest_NQR_line_MHz": 0.15}, "H2": {"Vzz_1e21_V_per_m2": 2.55, "asymmetry": 0.07, "isotope": "2H", "quadrupole_coupling_size_MHz": 0.176, "highest_NQR_line_MHz": 0.135}, "H3": {"Vzz_1e21_V_per_m2": 2.75, "asymmetry": 0.1, "isotope": "2H", "quadrupole_coupling_size_MHz": 0.19, "highest_NQR_line_MHz": 0.148}, "H4": {"Vzz_1e21_V_per_m2": 2.91, "asymmetry": 0.05, "isotope": "2H", "quadrupole_coupling_size_MHz": 0.201, "highest_NQR_line_MHz": 0.153}, "H5": {"Vzz_1e21_V_per_m2": 2.68, "asymmetry": 0.16, "isotope": "2H", "quadrupole_coupling_size_MHz": 0.185, "highest_NQR_line_MHz": 0.146}, "H6": {"Vzz_1e21_V_per_m2": 2.64, "asymmetry": 0.1, "isotope": "2H", "quadrupole_coupling_size_MHz": 0.183, "highest_NQR_line_MHz": 0.142}, "H7": {"Vzz_1e21_V_per_m2": 2.6, "asymmetry": 0.09, "isotope": "2H", "quadrupole_coupling_size_MHz": 0.18, "highest_NQR_line_MHz": 0.139}, "H8": {"Vzz_1e21_V_per_m2": 2.7, "asymmetry": 0.09, "isotope": "2H", "quadrupole_coupling_size_MHz": 0.187, "highest_NQR_line_MHz": 0.144}, "H9": {"Vzz_1e21_V_per_m2": 2.62, "asymmetry": 0.06, "isotope": "2H", "quadrupole_coupling_size_MHz": 0.181, "highest_NQR_line_MHz": 0.139}, "H10": {"Vzz_1e21_V_per_m2": 2.89, "asymmetry": 0.07, "isotope": "2H", "quadrupole_coupling_size_MHz": 0.2, "highest_NQR_line_MHz": 0.153}, "H11": {"Vzz_1e21_V_per_m2": 2.9, "asymmetry": 0.05, "isotope": "2H", "quadrupole_coupling_size_MHz": 0.2, "highest_NQR_line_MHz": 0.153}, "H12": {"Vzz_1e21_V_per_m2": 2.87, "asymmetry": 0.06, "isotope": "2H", "quadrupole_coupling_size_MHz": 0.198, "highest_NQR_line_MHz": 0.152}, "O1": {"Vzz_1e21_V_per_m2": 22.7, "asymmetry": 0.71, "isotope": "17O", "quadrupole_coupling_size_MHz": 14.1, "highest_NQR_line_MHz": 3.91}, "O2": {"Vzz_1e21_V_per_m2": -19.1, "asymmetry": 0.92, "isotope": "17O", "quadrupole_coupling_size_MHz": 11.8, "highest_NQR_line_MHz": 3.17}, "N": {"Vzz_1e21_V_per_m2": 2.7, "asymmetry": 0.83, "Vzz_axis": "towards a neighbouring O", "isotope": "14N", "quadrupole_coupling_size_MHz": 1.33, "highest_NQR_line_MHz": 1.28}, "F1": {"Vzz_1e21_V_per_m2": 27.5, "asymmetry": 0.03}, "F2": {"Vzz_1e21_V_per_m2": 27.3, "asymmetry": 0.03}, "F3": {"Vzz_1e21_V_per_m2": 27.4, "asymmetry": 0.05}}}, "ground_state": {"method": "r²SCAN+rVV10", "program": "dft", "energy_above_hull_meV_per_atom": 352, "magnetic_order": "none"}, "notes_on_the_results": {"notes": ["By Löwdin's projections, N's p orbital along the axis of Vzz holds 1.03 electrons, and the two across it 1.23 each on average. These counts move charge from anions to cations, so they compare only between sites with like neighbours, and to about 0.03 electron. In our tests such counts followed large changes of a gradient, but not always those of about 10%.", "Where the asymmetry is near 1, Vzz's sign and axis say little.", "The remaining notes are on the crystal's structure and ground state.", "Its volume ends 10% smaller than in the measured structure from which it began. The calculation leaves out thermal and zero-point expansion."]}, "run_times": {"this_property": ["r²SCAN+rVV10 single point with electric field gradients (58 atoms, 80 k-points): 98 s on 16 vCPUs (Intel Xeon).", "r²SCAN+rVV10 single point (58 atoms, 80 k-points): 51 s on 16 vCPUs (Intel Xeon).", "Together these used 40 vCPU-minutes."]}}